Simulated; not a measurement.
{"title": "Selective deposition: the packing of a layer of SiH₃(nBu) [butylsilane] on amorphous HfO₂ with 6.7 OH per nm²", "series": [{"series": "Selective deposition: a layer of SiH₃(nBu) [butylsilane] on each surface", "what_changes": "the surface"}, {"series": "Selective deposition: a layer of each inhibitor on amorphous HfO₂ with 6.7 OH per nm²", "what_changes": "the inhibitor"}], "layer": "a layer of SiC₄H₁₁ from SiH₃(nBu), held by Si–O bonds, in place of some of the face's H", "equation": "SiH₃(nBu) + H* → SiC₄H₁₁* + H₂", "notation": "A star marks what is bound to the surface.", "method": {"slab": "The slab was cut from a glass that the learned potential PET-MAD-S 1.6 quenched from the melt, and that r²SCAN+rVV10 relaxed to zero stress. Its lower part is held, and carries three split water molecules. That potential placed the water, and annealed the slab, and r²SCAN+rVV10 then chose among several forms. For this record DFT relaxed all but the 49 held atoms of the slab's 105 (Hf₂₈H₁₄O₆₃), in a periodic cell of 11.05 by 10.82 Å at 92° (1.19 nm²) that is 32.5 Å high.", "dft": "Plane-wave PAW DFT, with a cutoff of 540 eV (around which the plane waves fade out), the Γ point alone, Gaussian smearing of 0.01 eV and a dipole correction. Each gas is one molecule in a box, at the same cutoff. Structures were converged on r²SCAN+rVV10's own forces, nearly always to 0.04 eV/Å, and to 0.1 unless a doubt says otherwise, by our optimiser, in which a learned potential only chooses the next point. Each energy is then a single point with a search for lower electronic states, magnetic ones included. The values in HSE06-D3(BJ), optB88-vdW, rev-vdW-DF2 and ωB97M-V are such single points on r²SCAN+rVV10's structures, and not those methods' own minima or saddles.", "form": "Its form is the product of a first reaction on the clean face: exchange of its H with the face's O–H.", "search": "Molecules were added one at a time, from 477 starts in all, which the potential PET-MAD (PET-MAD-S 1.6, learned from r²SCAN without spin), with D3(BJ) added, relaxed and ranked. In that search each took the lowest site that was left, and the earlier ones kept theirs, though DFT may have preferred other sites at each coverage. The best were also annealed from 450 K with a second learned potential. At each listed coverage DFT took a few steps from the best few of each search, and relaxed the lowest. A lower packing may exist."}, "known_errors": ["This method's transition states missed our check against measurements: r²SCAN+rVV10 put 18 of 19, mostly of small molecules on silicon and metals, lower against the gas than experiments do, and was off by 0.38 eV on average (76% of their mean size, or 3.7 decades in a rate at 250 °C), and rev-vdW-DF2 by 0.30 eV (59%). A second check judged r²SCAN+rVV10's mean errors by pass marks that we fixed beforehand. Its measurements are mostly of small molecules, and its desorptions mostly of weakly bound ones, near 200 K. The 55 free-energy barriers to desorption from metals were 22% off, mostly too high, which passes, but is no better than guessing one value for all (rev-vdW-DF2 was 30% off, mostly too low, and misses). Without Au and Ag r²SCAN+rVV10's error is 32%, which would miss. The 31 on bare oxides and graphite were 18% off, which passes (rev-vdW-DF2 was 29% off, and misses). The 20 prefactors of desorption were 1.5 decades off, mostly too high, which only just passes, but is no better than guessing one value for all. The 16 free-energy barriers to a first reaction on metals were 26% off, mostly too low, which misses (rev-vdW-DF2 was 26% off, mostly too low, and misses). The 14 free-energy barriers to a layer's decomposition on metals were 51% off, mostly too high, which misses, and is no better than guessing one value for all (rev-vdW-DF2 was 50% off, and misses). The worst was four times too high, in a perfect layer that left its fragments no free site, and 3 more layers gave no value. The 10 chances that a precursor reacts at a collision were 4.2 decades off, too high in 8, which misses, and is no better than guessing one value for all (rev-vdW-DF2 was 4.0 decades off, too high in 8, and misses). About half of those references are our estimates from the dose that saturates a face, whereas the calculation is for its best site. The 12 chances that H₂ or CH₄ reacts at a collision with a metal were 1.6 decades off, too high in 12, which passes (rev-vdW-DF2 was 1.0 decades off, too high in 10, and passes). The 43 full layers' densities were 27% off, which misses. On metals the outcome was right for 42 of 43 molecules that react on heating, and 18 of 27 that leave whole, which misses. Another 5 of its slowest cases hadn't ended. No rate was checked for a precursor of Mo, Ru or Hf, on a native oxide, or for any precursor on a layer.", "Of 30 random early layers that were searched again, twice as hard and from another seed, 28 (nine on conductors) were compared in r²SCAN+rVV10, as the other two had since been given another form. The full layer's count changed in 10 (36%), by one molecule in seven and by two in three, so its density is rough. At the same coverage the mean energy of adding moved by 0.05 eV on average (4% of its mean size), either way. The first molecule's moved by over 0.1 eV in five, and by 0.69 eV (32%) at most.", "This is one patch of 1.2 nm² of one glass, whose sites differ from each other and from other patches'.", "Every molecule takes one form, that of the first on the clean face, and counts only if it lies about as close to the face as that. Later reactions, such as further bonds to the face or cross-links, are left out, as are the barriers to adding each molecule. The cell holds a whole number of molecules, so the density comes in steps of 0.84 per nm². A real layer has disorder and gaps that so small a cell can't show.", "Energies are electronic ones, extrapolated to no smearing, with no zero-point, thermal or entropy terms and no spin–orbit coupling. They hold for this slab and coverage, and the slab's size wasn't varied for this case.", "These are calculated steps on ideal slabs, and no forecast of whether or where a film grows, even where the methods agree. A rule that we built on such steps called 22 of 50 published cases of selective deposition rightly (44%), where always saying “no selectivity” gets 25."], "coverages": {"about": "An energy of adding is the equation's, for each molecule that was added since the row before, and is negative where that is favourable. Heights are those of each molecule's top atom above the clean face's four highest heavy atoms. The hidden share and the widest opening (a circle's diameter) are of the molecules' van der Waals spheres, seen from straight above. The spacing is the mean distance to the nearest molecule's foot. Charges are Bader's, for each molecule's largest fragment. All but the energies are r²SCAN+rVV10's.", "in_order": [{"molecules": 0, "per_nm2": 0.0, "protons_on_the_face": {"O–H": 8}, "dipole_e_Å": 0.45, "levels_from_the_vacuum_eV": {"highest_filled": -5.68, "lowest_empty": -1.4}}, {"molecules": 1, "per_nm2": 0.8, "energy_of_adding_eV": {"r²SCAN+rVV10": -1.6, "rev-vdW-DF2": -1.43, "optB88-vdW": -1.68, "HSE06-D3(BJ)": -1.64, "ωB97M-V": -1.64}, "bonds_to_the_face": {"Si–O": {"for_each_molecule": 1.0, "mean_Å": 1.62}}, "heights_Å": [3.4], "spacing_Å": 10.8, "hidden_share": 0.31, "widest_opening_Å": 7.4, "charge_e": 0.81, "protons_on_the_face": {"O–H": 7}, "dipole_e_Å": 0.3, "levels_from_the_vacuum_eV": {"highest_filled": -5.91, "lowest_empty": -1.62}}, {"molecules": 2, "per_nm2": 1.7, "bonds_to_the_face": {"Si–O": {"for_each_molecule": 1.0, "mean_Å": 1.64}}, "heights_Å": [3.1, 3.4], "spacing_Å": 6.0, "hidden_share": 0.62, "widest_opening_Å": 3.7, "charge_e": 0.82, "protons_on_the_face": {"O–H": 6}, "dipole_e_Å": 0.18, "levels_from_the_vacuum_eV": {"highest_filled": -6.09, "lowest_empty": -1.8}}, {"molecules": 3, "per_nm2": 2.5, "bonds_to_the_face": {"Si–O": {"for_each_molecule": 1.0, "mean_Å": 1.63}}, "heights_Å": [3.5, 3.6, 4.7], "spacing_Å": 4.6, "hidden_share": 0.83, "widest_opening_Å": 1.9, "charge_e": 0.84, "protons_on_the_face": {"O–H": 5}, "dipole_e_Å": 0.42, "levels_from_the_vacuum_eV": {"highest_filled": -5.82, "lowest_empty": -1.46}}, {"molecules": 4, "per_nm2": 3.3, "bonds_to_the_face": {"Si–O": {"for_each_molecule": 1.0, "mean_Å": 1.64}}, "heights_Å": [3.1, 4.8, 6.3, 6.7], "spacing_Å": 4.2, "hidden_share": 0.9, "widest_opening_Å": 1.7, "charge_e": 0.83, "protons_on_the_face": {"O–H": 4}, "dipole_e_Å": 0.38, "levels_from_the_vacuum_eV": {"highest_filled": -5.88, "lowest_empty": -1.53}}, {"molecules": 5, "per_nm2": 4.2, "is": "the full layer", "bonds_to_the_face": {"Si–O": {"for_each_molecule": 1.0, "mean_Å": 1.65}}, "heights_Å": [5.2, 5.2, 6.4, 6.4, 7.0], "spacing_Å": 4.0, "hidden_share": 0.97, "widest_opening_Å": 1.0, "charge_e": 0.83, "protons_on_the_face": {"O–H": 3}, "dipole_e_Å": 0.32, "levels_from_the_vacuum_eV": {"highest_filled": -5.92, "lowest_empty": -1.61}}, {"molecules": 6, "per_nm2": 5.0, "is": "one more than the full layer", "bonds_to_the_face": {"Si–O": {"for_each_molecule": 1.0, "mean_Å": 1.65}}, "heights_Å": [5.0, 6.1, 6.4, 6.6, 6.7, 8.4], "spacing_Å": 3.8, "hidden_share": 0.98, "widest_opening_Å": 0.9, "charge_e": 0.83, "protons_on_the_face": {"O–H": 2}, "dipole_e_Å": 0.32, "levels_from_the_vacuum_eV": {"highest_filled": -5.87, "lowest_empty": -1.59}}]}, "full_layer": {"criterion": "By our own criterion the layer is full once further molecules would each gain over 0.6 eV less than the first, on average. That includes 0.1 eV, as its first molecule lies deeper than in the separate calculation on the clean face. The rest is the least limit that we use.", "molecules": 5, "per_nm2": 4.2, "count_by_each_method_among_the_listed_coverages": {"r²SCAN+rVV10": 5, "rev-vdW-DF2": 5, "optB88-vdW": 5, "HSE06-D3(BJ)": 5, "ωB97M-V": 5}}, "values": [{"quantity": "the energy of adding the first molecule", "eV": {"r²SCAN+rVV10": -1.6, "rev-vdW-DF2": -1.43, "optB88-vdW": -1.68, "HSE06-D3(BJ)": -1.64, "ωB97M-V": -1.64}, "agreement": "The slab's 5 methods with dispersion agree on the sign, and span 0.25 eV, or 16% of r²SCAN+rVV10's value."}, {"quantity": "the mean energy of adding a molecule, up to the full layer", "eV": {"r²SCAN+rVV10": -1.3, "rev-vdW-DF2": -1.21, "optB88-vdW": -1.46, "HSE06-D3(BJ)": -1.35, "ωB97M-V": -1.36}, "agreement": "The slab's 5 methods with dispersion agree on the sign, and span 0.25 eV, or 19% of r²SCAN+rVV10's value."}], "structure": {"about": "The full layer as r²SCAN+rVV10 relaxed it, in Å, without the hydrogens on carbon. The vacuum lies along +z.", "cell_in_the_plane": [[11.05, 0.0], [-0.3, 10.82]], "molecules": ["Si 4.82 6.54 19.79; H 4.95 7.86 19.11; H 3.55 6.63 20.59; C 7.80 8.38 23.85; C 7.53 7.17 22.98; C 6.42 7.41 21.97; C 6.24 6.27 20.97", "Si 8.08 8.28 18.23; H 8.71 9.45 17.53; H 7.22 8.90 19.29; C 11.76 7.98 22.10; C 11.20 7.27 20.88; C 10.12 8.07 20.17; C 9.46 7.31 19.02", "Si 2.54 10.33 18.23; H 1.18 10.87 18.46; H 2.45 8.85 18.41; C 4.23 10.57 23.34; C 4.56 10.96 21.90; C 3.51 10.49 20.91; C 3.77 10.97 19.48", "Si 6.54 3.15 18.55; H 7.22 4.44 18.28; H 6.02 3.14 19.94; C 9.54 1.28 21.88; C 8.47 1.24 20.79; C 8.92 1.92 19.50; C 7.88 1.84 18.38", "Si 1.18 3.64 18.29; H 0.82 5.06 18.53; H 0.06 2.94 17.59; C 3.75 3.80 23.01; C 2.62 3.14 22.23; C 2.58 3.59 20.77; C 1.50 2.87 19.95"], "atoms_of_the_face_that_they_are_bonded_to": "O 5.27 2.93 17.48; O 3.08 10.72 16.73; O 2.47 3.52 17.24; O 7.14 7.43 17.20; O 4.69 5.34 18.69"}, "notes_on_the_results": {"doubts": ["By r²SCAN+rVV10 this form wouldn't be taken up in 100 s at 100 Pa and then stay for a second, between 100 and 300 °C, so the layer may not form."]}, "run_times": ["search for a layer's packing with the learned potential PET-MAD and D3(BJ), 7 runs (121 to 217 atoms): 338 to 903 s each on 32 vCPUs (Intel Xeon).", "r²SCAN+rVV10 relaxation, with the learned potential PET-MAD choosing the steps, 3 runs (105 to 165 atoms): 23 to 231 s each on 16 vCPUs (AMD EPYC, Intel Xeon).", "r²SCAN+rVV10 single point, with a search for lower electronic states, 9 runs (105 to 195 atoms): 104 to 530 s each on 16 vCPUs (AMD EPYC, Intel Xeon).", "anneals by molecular dynamics, and relaxations with a learned potential, and not DFT, 6 runs (120 to 195 atoms): 133 to 170 s each on one shared H100.", "r²SCAN+rVV10 start of a relaxation, with the learned potential PET-MAD choosing the steps, 30 runs (120 to 195 atoms): 54 to 512 s each on 16 vCPUs (AMD EPYC, Intel Xeon).", "r²SCAN+rVV10 relaxation of a molecule in the DFT code, with the learned potential PET-MAD choosing the steps, 2 runs (2 to 17 atoms): 35 to 79 s each on 8 vCPUs (Intel Xeon).", "r²SCAN+rVV10 single point of a molecule in the DFT code, with a search for lower electronic states, 2 runs (2 to 17 atoms): 66 to 92 s each on 8 vCPUs (Intel Xeon).", "search for a layer's weakest molecule with the learned potential PET-MAD and D3(BJ) (185 atoms): 117 s on 16 vCPUs (AMD EPYC).", "rev-vdW-DF2 single point, with a search for lower electronic states, 7 runs (105 to 195 atoms): 49 to 249 s each on 16 vCPUs (AMD EPYC, Intel Xeon).", "optB88-vdW single point, with a search for lower electronic states, 7 runs (105 to 195 atoms): 69 to 514 s each on 16 vCPUs (AMD EPYC, Intel Xeon).", "HSE06-D3(BJ) single point, with a search for lower electronic states (105 atoms): 21 s on one H200.", "ωB97M-V single point, with a search for lower electronic states (105 atoms): 47 s on one H200.", "HSE06-D3(BJ) single point, with a search for lower electronic states, 6 runs (120 to 195 atoms): 560 to 2,649 s each on 16 vCPUs (AMD EPYC, Intel Xeon).", "ωB97M-V single point, with a search for lower electronic states, 6 runs (120 to 195 atoms): 3,109 to 10,974 s each on 16 vCPUs (Intel Xeon).", "rev-vdW-DF2 single point of a molecule in the DFT code, with a search for lower electronic states, 2 runs (2 to 17 atoms): 26 to 32 s each on 8 vCPUs (AMD EPYC, Intel Xeon).", "optB88-vdW single point of a molecule in the DFT code, with a search for lower electronic states, 2 runs (2 to 17 atoms): 26 to 33 s each on 8 vCPUs (AMD EPYC, Intel Xeon).", "HSE06-D3(BJ) single point of a molecule in the DFT code, with a search for lower electronic states, 2 runs (2 to 17 atoms): 13 to 45 s each on 8 vCPUs (AMD EPYC, Intel Xeon).", "ωB97M-V single point of a molecule in the DFT code, with a search for lower electronic states, 2 runs (2 to 17 atoms): 46 to 89 s each on 8 vCPUs (AMD EPYC, Intel Xeon)."]}